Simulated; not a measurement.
{"formula": "LaMg2MnH8", "space_group": "P-3m1", "property": "orbital make-up of the electronic states", "method": {"name": "r²SCAN, with Löwdin's projections of the states", "program": "our DFT code", "known_error": "In our tests on 61 crystals, our DFT code and VASP agreed within 0.05 eV on a centre and 1 point on a share nine times in ten, but another choice of orbitals often changes a share by 10 to 60% of itself, and typically moves a centre by 0.1 eV, or by 0.3 for an early metal's d and 0.7 for a metal's p."}, "notes": ["Our DFT code projects the states on free atoms' orbitals, made orthogonal by Löwdin's method, and our own script averages over energy, so counts and shares are approximate.", "A shell's centre is the mean energy of the middle 80% of its filled states, over all its element's atoms, and its marks are the means around their 10% and 90% points. Its count includes its share of the bonds, so a formally empty shell has one too.", "Energies are from the valence-band top, and states are counted down to −12 eV, or −17 for La 5d. A shell may have gaps between its marks, so its centre is a mean and needn't be a level. Weight in a distant band can pull a mark far out, and the centre too.", "The shares of the highest filled and the lowest empty state are means over any states that are degenerate with them. Those within 0.3 eV can differ, since a flatter band nearby can outweigh that state.", "The rest of the states lies in shells that aren't named, such as most elements' outer s, or in no orbital, as between the atoms. Most metals' empty p shells aren't projected on, so their neighbours' counts and shares take in part of that weight.", "The d shell of La is wide enough to take in part of the neighbours' states, so its weight in the filled states can be too high.", "The f shell of La is empty in the free atom, so its count is mixed in from other states, and its weight in the filled states depends much on the projection.", "r²SCAN puts the empty f levels of La too low, so their share of the lowest empty states can be too high.", "The remaining notes are on the crystal's structure and ground state.", "The gap in r²SCAN is typically 20 to 30% too narrow, by our tests."], "values": {"filled_shells": {"La 5d": {"electrons_per_atom": 1.9, "centre_eV": -3.87, "lower_mark_eV": -6.0, "upper_mark_eV": -1.1}, "La 4f": {"electrons_per_atom": 0.2, "centre_eV": -2.29, "lower_mark_eV": -4.2, "upper_mark_eV": -0.2}, "Mn 3d": {"electrons_per_atom": 6.4, "centre_eV": -1.04, "lower_mark_eV": -4.3, "upper_mark_eV": -0.2}, "H 1s": {"electrons_per_atom": 1.3, "centre_eV": -4.35, "lower_mark_eV": -7.0, "upper_mark_eV": -3.0}}, "shares_within_0.3_eV_of_the_valence_band_top_percent": {"Mn 3d": 89, "La 5d": 3, "La 4f": 2, "H 1s": 1, "the rest": 5}, "shares_within_0.3_eV_of_the_conduction_band_bottom_percent": {"La 5d": 87, "La 4f": 3, "Mn 3d": 3, "H 1s": 1, "the rest": 5}, "shares_of_the_highest_filled_state_percent": {"Mn 3d": 93, "La 4f": 4, "the rest": 3}, "shares_of_the_lowest_empty_state_percent": {"La 5d": 94, "the rest": 6}}, "structure": {"cell": {"a": 4.542, "c": 6.182}, "sites": [["La", "1a", 0, 0, 0], ["Mg", "2d", "1/3", "2/3", 0.3893], ["Mn", "1b", 0, 0, 0.5], ["H", "2d", "1/3", "2/3", 0.0646], ["H", "6i", 0.1642, 0.8358, 0.6572]], "relaxed_in": "r²SCAN", "starting_structure": "a calculated one from the Alexandria database"}, "ground_state": {"method": "r²SCAN", "program": "our DFT code", "energy_above_hull_meV_per_atom": 0, "magnetic_order": "none"}, "run_times": {"this_property": ["Our DFT code, r²SCAN single point with density of states (12 atoms, 196 k-points, 1,764-point k-mesh for the density of states): 9 s on 16 vCPUs (Intel Xeon)."]}}